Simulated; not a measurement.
{"what": "The passage of one Ar atom from the gas through graphene with a divacancy whose 4 rim atoms are replaced by O.", "series": ["Gases through graphene with a divacancy whose 4 rim atoms are replaced by O (the gas changes)", "Ar through openings in graphene (the opening changes)"], "method": "Plane-wave PAW DFT in VASP 6.6.1, with Gaussian smearing of 0.05 eV, and a correction of the energy for the cell's dipole. Structures, and every value that names no other method, are from r²SCAN+rVV10 on a shifted 2×2 k-mesh, at its own lattice constant. Structures, paths and vibrations are on quicker settings (450 eV, coarser grids and softer datasets), and the values under energies are single points at 500 eV. At each minimum and top the next lower total moment was tried too. So was the next higher, if the free guest and the empty sheet have that much, if moments were opposed, or if the gap for turning a spin was under 1.2 eV. Where a low-lying state had two or more unpaired electrons on separate atoms, one start with those opposed was tried as well. The values of HSE06+D3(BJ), rev-vdW-DF2, RPBE+D3(0) are single points at those structures, from r²SCAN+rVV10's lowest spin state and any of another total within 0.4 eV, and not their own minima or saddles. D3 is added by the library dftd3, with no three-body term. Each value under energies includes the change that r²SCAN+rVV10 gave on a shifted 4×4 k-mesh. The periodic cell is neutral, with one guest, and the sheet free-standing, with no substrate or field. Spin is collinear, with no spin–orbit coupling. Energies are static, with no zero-point or thermal terms, except where they say so.", "search": "The learned potential PET-MAD-S 1.6 proposed the structures. It relaxed the gas from 36 random places and turns within the sheet, each at a fixed height and within 2.1 Å of the defect's middle, and from ten above it. From 4 of the lowest of those in which the gas and the sheet stayed whole, it pulled the gas out to both sides, which gave 4 whole ways through. r²SCAN+rVV10 followed the lowest 2 unlike ones from end to end, by our own optimiser: each image was relaxed across the path, with a spring to its proposed place, and the saddles of any highest humps were then converged with no spring. A saddle's order was tested only in the gas's own vibrations. Minima were relaxed in r²SCAN+rVV10 with every atom free and the cell fixed. No way was tried on which the gas comes out in pieces or changes atoms with the sheet, and reactions weren't searched for, so a lower route or minimum may exist.", "lab_check": "This kind missed four of its five marks against measurements, in r²SCAN+rVV10, one of them only for want of two rates. The barriers out of bilayer silica's cage for Ar, Kr and Xe are 1% under, 11% over and 22% over those that we infer from release temperatures on Ru (Zhong et al., Adv. Funct. Mater. 29, 1806583), so their rise from Ar to Xe is 57% too steep. Ten wells on graphene are 19% deeper in all than values scaled from graphite's, and neon's twice as deep. Three wells' heights are within 4%. Of twelve measured limits on rates through perfect sheets, ten are met, and for two we have no rate. We found no measured barrier for a known vacancy, boundary or hole, so those are unchecked.", "known_errors": "The search can miss a lower path or minimum. Eight random cases were searched again, harder and from another seed: seven gave the same within 2 meV, and one a top 16% higher. In cells 1.8 times as large, three cases on graphene and h-BN had tops and wells within 7%. The other functionals are at the main one's lattice constant, so part of their spread is strain. In graphene and h-BN, RPBE gains about 0.8 eV for each Å by which the sheet's bonds lengthen in all, which can be most of a low barrier, and rev-vdW-DF2 a third of that. On the chalcogenides that turns the relaxations' noise into up to 0.01 eV, or all of helium's well. ", "definitions": "Energies count from the free, relaxed gas and the empty sheet, unless they say otherwise. The path runs from above the sheet to below it. A height is that of the gas's centre of mass over the sheet's middle plane, as that lies about the opening. A well is a minimum in which the gas is whole, and none of its atoms lies within 1.2 times their covalent radii's sum of one of the sheet's. A minimum that fails that test counts as bonded, but for a noble gas's. The energy that is simply called the well's is that of the lowest before the path's first hump, or where the faces are alike, of any deeper one after its last, whose mirror image would come first. One within the opening is any between the first and last humps, and can lie outside the sheet. The contacts are the shortest, and the tightest for the atoms' covalent radii, and needn't be whole shells. An element's widening is the mean move, away from the gas and within the sheet's plane, of its atom that is nearest to the gas and any up to 0.3 Å further.", "empty_sheet": {"cell": "C66O4", "lattice_constant_A": 2.456, "faces_are_alike": true, "widest_straight_channel_radius_to_the_nuclei_A": 1.9, "buckling_A": 0.0, "cell_moment_muB": 0, "about": "It was relaxed from the lowest form that an earlier search, in our DFT code, had found from starts near the plain cut. One whose atoms have hopped to other sites could be lower.", "largest_move_as_the_opening_relaxed_A": 0.1}, "free_gas": {"moment_muB": 0}, "energies": {"top_over_the_free_gas_eV": {"r²SCAN+rVV10": 5.73, "HSE06+D3(BJ)": 5.91, "rev-vdW-DF2": 5.49, "RPBE+D3(0)": 5.77}, "well_over_the_free_gas_eV": {"r²SCAN+rVV10": -0.124, "HSE06+D3(BJ)": -0.105, "rev-vdW-DF2": -0.111, "RPBE+D3(0)": -0.088}, "top_over_the_well_eV": {"r²SCAN+rVV10": 5.85, "HSE06+D3(BJ)": 6.02, "rev-vdW-DF2": 5.61, "RPBE+D3(0)": 5.86}}, "agreement": {"top_over_the_free_gas": "The 4 functionals span 0.42 eV (7% of r²SCAN+rVV10's value), and agree on the sign.", "well_over_the_free_gas": "The 4 functionals span 0.036 eV (29% of r²SCAN+rVV10's value), and agree on the sign."}, "the_gas's_vibrations_per_cm": {"about": "Harmonic, with the sheet held still, and negative where imaginary. Those under about 100 are within the noise.", "at_the_top": [297, 375], "along_the_path": -164}, "what_zero_point_energy_would_add_to_the_top_eV": 0.042, "rates": {"about": "Passages a second through one opening, from the gas at 1 bar, by harmonic transition-state theory with no tunnelling: the prefactor times exp(−top/kT). The prefactor has the ideal gas's free energy, and its vibrations and zero-point energy, free and at the top, with the sheet held still and soft or imaginary modes taken as at least 50 cm⁻¹. It counts one saddle, however many alike there are, and assumes that the opening is empty, so it's rough, by a factor of ten or more. A method whose rate would exceed that at which the gas arrives at the channel is left out.", "at_25_C": {"the_gas's_entropy_J_per_mol_K": 155, "log10_of_arrivals_per_s": 8.4, "log10_of_the_prefactor_per_s": 5.3, "log10_of_the_rate_per_s": {"r²SCAN+rVV10": -91.6, "HSE06+D3(BJ)": -94.6, "rev-vdW-DF2": -87.5, "RPBE+D3(0)": -92.3}, "spread_in_decades": 7.1}, "at_400_C": {"the_gas's_entropy_J_per_mol_K": 172, "log10_of_arrivals_per_s": 8.3, "log10_of_the_prefactor_per_s": 5.5, "log10_of_the_rate_per_s": {"r²SCAN+rVV10": -37.4, "HSE06+D3(BJ)": -38.7, "rev-vdW-DF2": -35.6, "RPBE+D3(0)": -37.7}, "spread_in_decades": 3.1}}, "well_before_the_top": {"height_A": 2.79, "from_the_axis_A": 0.05, "closest_contacts_A": ["Ar to O 3.36", "Ar to O 3.37", "Ar to O 3.40", "Ar to O 3.41", "Ar to C 3.75", "Ar to C 3.75"], "bader_charge_e": 0.0, "largest_move_of_a_sheet_atom_A": 0.02, "cell_moment_muB": 0}, "top_of_the_path": {"height_A": 0.0, "from_the_axis_A": 0.02, "closest_contacts_A": ["Ar to O 2.36", "Ar to O 2.36", "Ar to O 2.37", "Ar to O 2.37", "Ar to C 2.70", "Ar to C 2.71"], "bader_charge_e": 0.01, "widening_A": {"O": 0.24, "C": 0.05}, "largest_move_of_a_sheet_atom_A": 1.04, "cell_moment_muB": 0, "energy_of_deforming_the_sheet_alone_eV": 3.14}, "path": {"about": "In r²SCAN+rVV10 on the quicker settings and the coarser mesh, with the smearing's entropy. Here energies count from the first image, in which the gas is already near the sheet, at about -0.11 eV from the free gas. The images include the saddles that were climbed. The others are only roughly relaxed, on springs, and can lie a few per cent over those. Of two humps that mirror each other only one was climbed.", "images_height_A": [3.0, 2.54, 2.15, 1.62, 1.13, 0.68, 0.0, -0.28, -0.75, -1.21, -1.69, -2.22, -2.57, -3.0], "images_eV": [0.0, 0.01, 0.21, 1.0, 2.67, 4.61, 5.78, 5.58, 4.35, 2.36, 0.84, 0.16, 0.01, 0.0], "saddles": [{"height_A": 0.0, "eV": 5.78}], "other_paths_tops_eV": [6.72]}, "structures": {"about": "Cartesian positions in Å, from r²SCAN+rVV10, of the guest and then of 24 of the sheet's atoms about its way.", "cell": [[14.737, 0.0, 0.0], [-7.368, 12.762, 0.0], [0.0, 0.0, 14.0]], "empty": ["C -1.78 2.49 0.00", "O -0.58 1.81 0.00", "C -1.82 3.89 0.00", "C 1.82 -3.89 0.00", "O 0.58 -1.81 0.00", "C 1.78 -2.49 0.00", "O 1.86 0.40 0.00", "C 3.05 -0.30 0.00", "C 0.63 2.49 0.00", "C 1.84 1.79 0.00", "C -0.60 4.62 0.00", "C 0.63 3.90 0.00", "C 2.99 -1.72 0.00", "C 4.28 0.37 0.00", "C 3.07 2.50 0.00", "C -4.28 -0.37 0.00", "C -4.30 -1.79 0.00", "C -3.07 -2.50 0.00", "C -3.05 0.30 0.00", "O -1.86 -0.40 0.00", "C -2.99 1.72 0.00", "C -0.63 -3.90 0.00", "C -1.84 -1.79 0.00", "C -0.63 -2.49 0.00"], "well_before_the_top": ["Ar 0.04 0.04 2.78", "C -1.78 2.49 -0.01", "O -0.58 1.81 -0.01", "C -1.82 3.89 0.00", "C 1.82 -3.89 0.00", "O 0.58 -1.81 -0.02", "C 1.78 -2.49 -0.01", "O 1.86 0.40 -0.02", "C 3.05 -0.30 -0.01", "C 0.63 2.49 0.00", "C 1.84 1.79 0.00", "C -0.60 4.62 0.00", "C 0.63 3.90 0.00", "C 2.99 -1.72 0.00", "C 4.28 0.37 0.00", "C 3.07 2.50 0.00", "C -4.28 -0.37 0.00", "C -4.30 -1.79 0.00", "C -3.07 -2.50 0.00", "C -3.05 0.30 -0.01", "O -1.86 -0.40 -0.02", "C -2.99 1.72 0.00", "C -0.63 -3.90 0.00", "C -1.84 -1.79 -0.01", "C -0.63 -2.49 -0.01"], "top_of_the_path": ["Ar -0.02 0.01 0.00", "C -1.79 2.52 0.36", "O -0.64 2.05 1.01", "C -1.83 3.91 0.26", "C 1.83 -3.91 -0.25", "O 0.64 -2.04 -0.98", "C 1.79 -2.52 -0.35", "O 2.09 0.46 0.98", "C 3.08 -0.29 0.35", "C 0.64 2.54 0.70", "C 1.88 1.82 0.69", "C -0.60 4.64 0.35", "C 0.64 3.94 0.45", "C 2.94 -1.70 0.00", "C 4.30 0.37 0.25", "C 3.09 2.52 0.45", "C -4.30 -0.37 -0.26", "C -4.32 -1.80 -0.35", "C -3.09 -2.53 -0.45", "C -3.08 0.29 -0.36", "O -2.10 -0.47 -1.01", "C -2.94 1.70 0.00", "C -0.64 -3.94 -0.45", "C -1.88 -1.82 -0.70", "C -0.64 -2.54 -0.69"]}, "run_times": ["r²SCAN+rVV10 relaxations of the perfect sheet's unit in VASP, at eight lattice constants (2 atoms): 292 s on 8 vCPUs (AMD EPYC).", "r²SCAN+rVV10 relaxation in VASP, with any trials of other spin states, 5 runs (70 to 71 atoms): 1,298 to 3,554 s each on 16 vCPUs (AMD EPYC, Intel Xeon).", "a search for resting places and paths, by the learned potential PET-MAD-S 1.6 (71 atoms): 407 s on 8 vCPUs (AMD EPYC).", "r²SCAN+rVV10 relaxation of one image across its path, in VASP, 28 runs (71 atoms): 219 to 956 s each on 16 vCPUs (AMD EPYC, Intel Xeon).", "r²SCAN+rVV10 search for a saddle in VASP, with the guest's vibrations and any trials of other spin states there, 2 runs (71 atoms): 3,673 to 4,340 s each on 16 vCPUs (AMD EPYC).", "single points in VASP, with any trials of other spin states, by r²SCAN+rVV10, rev-vdW-DF2, RPBE+D3(0), 3 runs (70 to 71 atoms): 3,358 to 6,140 s each on 16 vCPUs (AMD EPYC).", "single points in VASP, with any trials of other spin states, by r²SCAN+rVV10, HSE06+D3(BJ), 3 runs (70 to 71 atoms): 2,245 to 3,707 s each on 32 vCPUs (AMD EPYC).", "single points in VASP, with any trials of other spin states, by r²SCAN+rVV10 (70 atoms): 1,632 s on 16 vCPUs (AMD EPYC).", "single points in VASP, with any trials of other spin states, by r²SCAN+rVV10, rev-vdW-DF2, RPBE+D3(0) (1 atoms): 249 s on 8 vCPUs (AMD EPYC).", "single points in VASP, with any trials of other spin states, by r²SCAN+rVV10, HSE06+D3(BJ) (1 atoms): 208 s on 8 vCPUs (AMD EPYC).", "single points in VASP, with any trials of other spin states, by r²SCAN+rVV10 (1 atoms): 88 s on 8 vCPUs (AMD EPYC)."]}